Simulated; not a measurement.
{"formula": "Hf2S3", "space_group": "Cc", "property": "surface energy and work function", "of": {"face": "(3 3 -1)", "terminations": ["Hf2S3, with Hf2S3 at 1.79 Å beneath it as cut", "Hf2S3, with Hf2S3 at 1.79 Å beneath it as cut"]}, "method": {"name": "r²SCAN on a slab", "program": "dft", "known_error": "In our r²SCAN tests, work functions were 0.2 eV too low on average and up to 0.7 (37 faces of 16 crystals), and five elements' mean surface energies within 21% of measurement; compounds' are untested."}, "notes": ["The surface stress is rough: in our test on one face of a metal, it went from 0.8 to 1.9 N/m with the mesh and the thickness.", "The cut breaks 14.3 Hf–S (2.46 to 2.68 Å) bonds per nm², for the two new faces together.", "The slab's two sides end in the same planes, but their atoms may lie differently, so its energy and stress are their means, and any pair of numbers has one for each.", "The slab is bare and stoichiometric. A learned potential (PET-OMat) chose its cut and starting positions, from which r²SCAN relaxed it, with its middle held. A reconstruction may have been missed, and no other thickness was tried.", "The values leave out spin–orbit coupling."], "caution": "Some of these results are doubtful; see the notes after them.", "values": {"mean_surface_energy_J_per_m2": 1.1, "work_function_eV": [4.38, 4.26], "mean_tensile_surface_stress_averaged_over_directions_N_per_m": -0.2, "outer_atoms_move_out_from_slab_middle_A": [{"S": {"least": 0.0, "greatest": 1.23}, "Hf": {"least": -0.53, "greatest": -0.08}}, {"S": {"least": 0.0, "greatest": 1.16}, "Hf": {"least": -0.52, "greatest": -0.22}}]}, "structure": {"cell": {"a": 10.721, "b": 6.182, "c": 12.546, "beta": 106.37}, "sites": [["Hf", "4a", 0, 0.0844, 0], ["Hf", "4a", 0.0916, 0.0839, 0.2708], ["Hf", "4a", 0.1708, 0.4206, 0.5049], ["Hf", "4a", 0.3439, 0.0884, 0.0058], ["S", "4a", 0.0484, 0.4125, 0.1335], ["S", "4a", 0.132, 0.2579, 0.8782], ["S", "4a", 0.2104, 0.0806, 0.6277], ["S", "4a", 0.2984, 0.2501, 0.3782], ["S", "4a", 0.3824, 0.4185, 0.1339], ["S", "4a", 0.458, 0.2424, 0.8764]], "relaxed_in": "r²SCAN", "starting_structure": "a guess, made by putting other elements into another crystal's structure, and relaxing or resizing it with learned potentials", "slab": {"atoms": 120, "thickness_A": 10.7, "surface_cell": {"a": 6.19, "b": 36.11, "gamma": 89.8}}}, "ground_state": {"method": "r²SCAN", "program": "dft", "energy_above_hull_meV_per_atom": 3, "magnetic_order": "none"}, "notes_on_the_results": {"notes": ["Relaxing moves S atoms by up to 1.8 Å, so the values are of a face that has rearranged, and may no longer end as it was cut.", "Another cut of this face gives 1.08 J/m², as the mean of its two sides."]}, "run_times": {"this_property": ["The learned potential PET-OMat, first guess at the structure, which DFT may not use (20 atoms): 16 s on 4 vCPUs (AMD EPYC).", "The learned potential PET-OMat, screening and relaxations of candidate slabs, 6 runs: from 11 s (at most 112 atoms) to 3.9 min (at most 112 atoms, 15 faces) on 16 vCPUs (AMD EPYC), summing to 10 min.", "r²SCAN relaxation in a fixed cell, 5 runs (cell with vacuum): from 44 s (20 atoms, 36 k-points, 6 steps) to 11 min (120 atoms, 6 k-points, 12 steps) on 16 vCPUs (AMD EPYC), summing to 31 min.", "r²SCAN single point, 8 runs: from 44 s (20 atoms, 81 k-points, cell with vacuum) to 10 min (120 atoms, 18 k-points, cell with vacuum) on 16 vCPUs (AMD EPYC), summing to 44 min.", "Together these used 23 vCPU-hours.", "These runs were for 5 cuts of its faces together."]}}